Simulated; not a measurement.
{"formula": "Ra2MnSi2O7", "space_group": "P-42_1m", "property": "relaxed structure and formation energy", "method": {"name": "r²SCAN+U (U = 1.7 eV on Mn)", "program": "dft", "known_error": "On oxides and halides with a U in our tests, it missed measured formation enthalpies by 0.03 eV per atom and volumes by 1% on average."}, "notes": ["DFT took every step of the relaxation. No distortion of lower symmetry was looked for, except any that an order of spins or orbitals brings, so the crystal may be unstable against one.", "The values with spin–orbit coupling rest on a further run, with no atom moved and the spins started along c. All the others leave it out.", "The hull is built from a list of measured and predicted phases of these elements, in the same method. Most of those were relaxed by a learned potential and then loosely by DFT, which in a few left the potential's cell as it was.", "The energies of the metals with a U, and of O₂, F₂ and Cl₂, each have a shift that is fitted to measured formation enthalpies.", "A label such as O1 counts that element's sites, in the structure's order.", "The formation energy is relative to bcc Ra, Mn's fitted energy, diamond Si and O₂'s fitted energy.", "Our list of phases has no other structure of this formula, so none was compared.", "Nearly all the compounds of Ra from which the hull is built are copies of like elements' compounds, so a missing competing phase is likelier than usual.", "Radium has no stable isotope, so this crystal is radioactive.", "In our tests on oxides of divalent Mn or Ni, the gap in r²SCAN with a U was mostly too narrow, by up to 1.8 eV.", "r²SCAN+U can choose the wrong magnetic order, or give one to a crystal that really has none."], "values": {"formation_energy_eV_per_atom": -3.071, "energy_above_hull_meV_per_atom": 0, "band_gap_eV": 3.12, "gap_is_direct": false, "least_direct_gap_eV": 3.16, "density_g_per_cm3": 5.69, "volume_Å3_per_atom": 16.42, "magnetic_order": "antiferromagnetic", "kind_of_order_is_decided_in_this_method": true, "net_moment_μB_per_formula_unit": 0.0, "formation_energy_with_spin_orbit_eV_per_atom": -3.07, "band_gap_with_spin_orbit_eV": 3.12, "dimensions_of_bonding": 3, "is_polar": false, "nearest_neighbours_Å": {"Si–O": 1.61, "Mn–O": 2.06, "Ra–O": 2.74}, "neighbours": {"Ra": "8 O at 2.74 to 2.98 Å", "Mn": "4 O at 2.06 Å [MnO₄ tetrahedron, angles 102 to 125°]", "Si": "4 O (1 at 1.61, 2 at 1.64 and 1 at 1.67 Å) [SiO₄ tetrahedron, angles 104 to 115°]", "O1": "2 Si at 1.67 Å (146° apart) and 2 Ra at 2.89 Å", "O2": "1 Si at 1.61 Å and 3 Ra (1 at 2.74 and 2 at 2.91 Å)", "O3": "1 Si at 1.64 Å, 1 Mn at 2.06 Å (Si–O–Mn 126°) and 2 Ra at 2.81 and 2.98 Å"}, "shortest_distances_of_other_pairs_Å": {"Si–Si": 3.2, "Mn–Si": 3.3, "Ra–Si": 3.44, "Ra–Ra": 3.95}, "lowest_mixture_of_other_formulas": [{"formula": "RaMn2Si2O7", "space_group": "C2/c", "share_of_atoms": 0.5, "formation_energy_eV_per_atom": -2.857, "structure_is_by_analogy": true}, {"formula": "Ra2SiO4", "space_group": "Pnma", "share_of_atoms": 0.292, "formation_energy_eV_per_atom": -3.247, "structure_is_by_analogy": true}, {"formula": "RaSiO3", "space_group": "P2_12_12_1", "share_of_atoms": 0.208, "formation_energy_eV_per_atom": -3.259, "structure_is_by_analogy": true}], "energy_above_that_mixture_meV_per_atom": -17}, "structure": {"cell": {"a": 8.446, "c": 5.523}, "sites": [["Ra", "4e", 0.1653, 0.6653, 0.4893], ["Mn", "2a", 0, 0, 0], ["Si", "4e", 0.366, 0.866, 0.0414], ["O", "2c", 0, 0.5, 0.8712], ["O", "4e", 0.3601, 0.8601, 0.751], ["O", "8f", 0.0761, 0.2026, 0.8262]], "relaxed_in": "r²SCAN+U (U = 1.7 eV on Mn)", "before_relaxation": {"source": "a guess, made by putting other elements into another crystal's structure, with its cell estimated from like compounds, by learned potentials and a fit to DFT's volumes", "space_group": "P-42_1m", "cell": {"a": 8.644, "c": 5.342}, "sites": [["Ra", "4e", 0.1651, 0.6651, 0.4929], ["Mn", "2a", 0, 0, 0], ["Si", "4e", 0.3652, 0.8652, 0.0435], ["O", "2c", 0, 0.5, 0.862], ["O", "4e", 0.3617, 0.8617, 0.7452], ["O", "8f", 0.0774, 0.2, 0.8197]]}}, "notes_on_the_results": {"notes": ["Through its 8 O, Ra shares a face with 1 Ra, edges with 4 Ra and 3 Si, and corners with 4 Mn and 3 Si. Through its 4 O, Mn shares corners with 8 Ra and 4 Si. Through its 4 O, Si shares edges with 3 Ra, and corners with 3 Ra, 2 Mn and 1 Si (Si–O–Si 146°).", "The relaxed crystal is itself among the listed phases, one built by analogy with a form of Ba₂MnSi₂O₇.", "Occupations of the d shells' natural orbitals, out of 1 for each spin, with U = 1.7 eV on Mn: Mn, majority 1.00, 0.99 × 4 and minority 0.09, 0.05 × 2, 0.04, 0.03.", "The band gap is indirect, from R to Γ. The least direct gap lies at Γ."]}, "run_times": {"relaxation_and_ground_state": ["r²SCAN+U single point, 5 runs (24 atoms, spin-polarised): from 36 s (24 k-points, light settings) to 89 s (24 k-points) on 4 vCPUs (Intel Xeon), summing to 4.8 min.", "r²SCAN+U single point, 6 runs (spin-polarised): from 28 s (48 atoms, 12 k-points, light settings) to 73 s (24 atoms, 175 k-points) on 16 vCPUs (Intel Xeon), summing to 4.7 min.", "r²SCAN+U relaxation (24 atoms, 24 k-points, spin-polarised, 9 steps): 90 s on 16 vCPUs (AMD EPYC).", "r²SCAN+U single point with band energies, 3 runs (24 atoms, spin-polarised): from 23 s (16 k-points, bands at 10 k-points) to 1.9 min (175 k-points, bands at 12 k-points) on 16 vCPUs, summing to 3.1 min.", "r²SCAN+U+SOC single point with band energies (24 atoms, 16 k-points, bands at 10 k-points): 2.2 min on 16 vCPUs (Intel Xeon).", "Together these used 3.4 vCPU-hours."]}}